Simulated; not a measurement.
{"formula": "Ti2InC", "space_group": "P6_3/mmc", "property": "Seebeck coefficient against doping and temperature", "of": {"carriers": "electrons"}, "method": {"name": "Boltzmann equation at a constant relaxation time, on r²SCAN's bands with spin–orbit coupling", "program": "The DFT code and BoltzTraP2 26.3.1", "known_error": "In our tests on six undoped semimetals at 300 K, it had the wrong sign in four, and missed the measured coefficients by 9 to 177 μV/K. In later tests with the DFT code on ScAs and WSi₂, whose bands overlap by over 1 eV, it had the right signs, and missed their small coefficients by up to 7 μV/K. Our only test on a doped crystal whose bands overlap by over 0.1 eV in r²SCAN was Cu₃SbSe₄, which is really a semiconductor, and there it missed measured coefficients by up to 340 μV/K. Our checks add no k-points between the lines that a note describes, so a value can occasionally be off by several times what they show, above all where many bands cross near an edge, as in a supercell."}, "notes": ["Each mass is that of one parabolic band with as many electrons and the same conductivity or Seebeck coefficient. Those are of the electrons alone, and count the undoped crystal's own among them. The Seebeck mass is null where no such band was found.", "The values without an axis are for grains of all orientations side by side.", "While one sign of carrier conducts, the coefficient depends on how the relaxation time changes with energy, and not on its length. The second set of values has scattering in proportion to the density of states, which in doped crystals missed measurements by more, nearly always falling short, and sometimes had the wrong sign. Among undoped semimetals it had the measured sign in CoSi, NbP, NbAs, TaAs and ScAs, but on r²SCAN's bands not in Fe₂VAl.", "Doping only moves the Fermi level in the static crystal's bands, which is crude at 10²¹ per cm³. Phonon drag and polarons are left out, and whether the crystal can be so doped or so heated isn't calculated."], "caution": "Some of these results are doubtful; see the notes after them.", "structure": {"cell": {"a": 3.132, "c": 14.138}, "sites": [["Ti", "4f", "1/3", "2/3", 0.5785], ["In", "2c", "1/3", "2/3", 0.25], ["C", "2a", 0, 0, 0]], "relaxed_in": "r²SCAN", "starting_structure": "a calculated one from the Materials Project"}, "values": {"net_doping_per_cm3": [1e+18, 1e+19, 1e+20, 1e+21], "seebeck_coefficient_microvolt_per_K": {"300 K": [7, 7, 7, 6], "600 K": [13, 13, 13, 12], "900 K": [19, 19, 19, 18]}, "seebeck_coefficient_with_scattering_by_density_of_states_microvolt_per_K": {"300 K": [4, 4, 4, 6], "600 K": [7, 7, 7, 10], "900 K": [10, 10, 10, 14]}, "seebeck_coefficient_by_axis_microvolt_per_K": {"a": {"300 K": [8, 8, 8, 8], "600 K": [16, 16, 16, 15], "900 K": [23, 23, 23, 23]}, "c": {"300 K": [-6, -6, -6, -8], "600 K": [-15, -15, -16, -18], "900 K": [-23, -23, -23, -27]}}, "conductivity_over_relaxation_time_1e18_per_ohm_m_s": {"300 K": [270, 270, 270, 250], "600 K": [270, 270, 270, 260], "900 K": [270, 270, 270, 260]}, "conductivity_over_relaxation_time_by_axis_1e18_per_ohm_m_s": {"a": {"300 K": [370, 370, 370, 350], "600 K": [370, 370, 370, 350], "900 K": [370, 370, 370, 350]}, "c": {"300 K": [67, 67, 68, 71], "600 K": [68, 68, 68, 72], "900 K": [70, 70, 70, 74]}}, "undoped_seebeck_coefficient_microvolt_per_K": {"300 K": 7, "600 K": 13, "900 K": 19}, "undoped_seebeck_coefficient_with_scattering_by_density_of_states_microvolt_per_K": {"300 K": 4, "600 K": 7, "900 K": 10}, "undoped_seebeck_coefficient_by_axis_microvolt_per_K": {"a": {"300 K": 8, "600 K": 16, "900 K": 23}, "c": {"300 K": -6, "600 K": -15, "900 K": -23}}, "undoped_conductivity_over_relaxation_time_1e18_per_ohm_m_s": {"300 K": 270, "600 K": 270, "900 K": 270}, "undoped_conductivity_over_relaxation_time_by_axis_1e18_per_ohm_m_s": {"a": {"300 K": 370, "600 K": 370, "900 K": 370}, "c": {"300 K": 67, "600 K": 68, "900 K": 70}}, "undoped_carriers_of_each_sign_per_cm3": {"300 K": 9.9e+21, "600 K": 9.9e+21, "900 K": 9.9e+21}, "fermi_level_above_the_conduction_band_bottom_eV": {"300 K": [1.11, 1.11, 1.12, 1.16], "600 K": [1.11, 1.11, 1.12, 1.16], "900 K": [1.11, 1.11, 1.12, 1.17]}, "conductivity_mass_in_electron_masses": {"300 K": [2.2, 2.2, 2.2, 2.3], "600 K": [2.2, 2.2, 2.2, 2.3], "900 K": [2.2, 2.2, 2.2, 2.3]}, "seebeck_mass_in_electron_masses": {"300 K": [null, null, null, null], "600 K": [null, null, null, null], "900 K": [null, null, null, null]}, "overlap_of_these_bands_eV": 1.87}, "ground_state": {"method": "r²SCAN", "program": "dft", "energy_above_hull_meV_per_atom": 0, "magnetic_order": "none"}, "notes_on_the_results": {"notes": ["The undoped crystal's own electrons and holes change the coefficient by 10 μV/K or more up to 10²¹ per cm³ at 300 K, up to 10²¹ at 600 K and up to 10²¹ at 900 K, and the second set's often at heavier doping and lower temperature too. Those values, of which some even have their sign reversed, hang on the overlap, and on giving electrons and holes the same relaxation time. r²SCAN can close a real gap. HSE06 gives these bands no gap.", "The bands have an overlap of 1.87 eV, against an overlap of 1.84 eV without spin–orbit coupling. A narrow gap or an overlap can change much with the method, and these results with it.", "The sums count the calculated bands' states within 1.2 eV of the band edges, with BoltzTraP2's limit on the Fermi function's argument (fd._FD_XMAX) set to 60. For the second set, our script finds the mean squared velocity at each energy in bins of 0.005 meV, on up to eight randomly shifted k-meshes.", "BoltzTraP2 interpolated the bands from 2,115 k-points that symmetry leaves distinct, and misses further points in and around the overlap by about 3 meV. The crystal's lattice planes lie up to 14.1 Å apart, so each k-point near a band edge was put on a line of 12 across the zone, at right angles to those planes. As a check, the sums were repeated with lines of half as many, and with a Fourier series that is smoother from one line to the next, and on a coarser mesh of the interpolated bands, each time with other random shifts. That changes the given tables of Seebeck coefficients and conductivities by 3% or less, with a coefficient's size taken as at least 86 μV/K and at most 500.", "If the real crystal has a gap, even HSE06 may leave it too narrow or closed, since the structure was relaxed without one, which can move the bonds that set it.", "The undoped values hang on the overlap, and the coefficient above all on the assumption that electrons and holes have the same relaxation time.", "No doping that was calculated gives the coefficient the carriers' own sign, so they have no power factor."]}, "run_times": {"this_property": ["r²SCAN+SOC single point with band energies, 4 runs (8 atoms, 507 k-points): from 13 s (bands at 38 k-points) to 37 s (bands at 247 k-points) on 16 vCPUs, summing to 95 s.", "r²SCAN+SOC single point with band energies, 6 runs (8 atoms, 507 k-points): from 70 s to 3.1 min (both of those: bands at 229 k-points) on 4 vCPUs (Intel Xeon), summing to 14 min.", "BoltzTraP2, band interpolation and Boltzmann transport, 4 runs (8 atoms, 12 bands): from 2.0 min to 4.8 min (both of those: 2,115 irreducible k-points) on 4 vCPUs (AMD EPYC), summing to 13 min.", "Together these used 2.2 vCPU-hours."]}}